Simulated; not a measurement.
{"formula": "LiInO2", "space_group": "I4_1/amd", "property": "Seebeck coefficient against doping and temperature", "of": {"carriers": "holes"}, "method": {"name": "Boltzmann equation at a constant relaxation time, on HSE06's bands with spin–orbit coupling, as our own script fitted them to its levels and r²SCAN's", "program": "The DFT code and BoltzTraP2 26.3.1", "known_error": "In our only tests with gaps over 1 eV in r²SCAN, on three oxides and TiCoSb, whose gaps reach 2.2 eV, it fell short of all 14 measured coefficients, typically by a third."}, "notes": ["BoltzTraP2 interpolated the bands from 315 k-points that symmetry leaves distinct, and misses further points near the edges by about 2 meV.", "Each mass is that of one parabolic band with as many holes and the same conductivity or Seebeck coefficient.", "While one sign of carrier conducts, the coefficient depends on how the relaxation time changes with energy, and not on its length. The second set of values has scattering in proportion to the density of states, which in doped crystals missed measurements by more, nearly always falling short, and sometimes had the wrong sign.", "Doping only moves the Fermi level in the static crystal's bands, which is crude at 10²¹ per cm³. Phonon drag and polarons are left out, and whether the crystal can be so doped or so heated isn't calculated.", "The remaining notes are on the crystal's structure and ground state.", "The gap in r²SCAN is typically 20 to 30% too narrow, by our tests."], "caution": "Some of these results are doubtful; see the notes after them.", "structure": {"origin_choice": 2, "cell": {"a": 4.325, "c": 9.319}, "sites": [["Li", "4a", 0, 0.75, 0.125], ["In", "4b", 0, 0.25, 0.375], ["O", "8e", 0, 0.25, 0.141]], "relaxed_in": "r²SCAN", "starting_structure": "a calculated one from the Materials Project"}, "values": {"net_doping_per_cm3": [1e+18, 1e+19, 1e+20, 1e+21], "seebeck_coefficient_microvolt_per_K": {"300 K": [669, 470, 273, 87], "600 K": [744, 546, 349, 163], "900 K": [810, 612, 415, 228]}, "seebeck_coefficient_with_scattering_by_density_of_states_microvolt_per_K": {"300 K": [665, 467, 270, 66], "600 K": [709, 510, 311, 105], "900 K": [744, 546, 347, 149]}, "seebeck_coefficient_by_axis_microvolt_per_K": {"a": {"300 K": [669, 470, 273, 86], "600 K": [740, 542, 344, 156], "900 K": [802, 604, 406, 218]}, "c": {"300 K": [671, 474, 282, 185], "600 K": [925, 728, 532, 344], "900 K": [959, 761, 562, 357]}}, "conductivity_over_relaxation_time_1e18_per_ohm_m_s": {"300 K": [0.024, 0.24, 2.4, 24], "600 K": [0.022, 0.22, 2.2, 21], "900 K": [0.019, 0.19, 1.8, 17]}, "conductivity_over_relaxation_time_by_axis_1e18_per_ohm_m_s": {"a": {"300 K": [0.036, 0.36, 3.5, 36], "600 K": [0.033, 0.33, 3.2, 30], "900 K": [0.026, 0.26, 2.6, 24]}, "c": {"300 K": [0.00076, 0.0076, 0.074, 0.83], "600 K": [0.0015, 0.015, 0.16, 2.2], "900 K": [0.0029, 0.029, 0.3, 3.4]}}, "fermi_level_below_the_valence_band_top_eV": {"300 K": [-0.15, -0.09, -0.02, 0.08], "600 K": [-0.34, -0.22, -0.09, 0.05], "900 K": [-0.56, -0.38, -0.2, 0.0]}, "conductivity_mass_in_electron_masses": {"300 K": [1.2, 1.2, 1.2, 1.2], "600 K": [1.3, 1.3, 1.3, 1.3], "900 K": [1.5, 1.5, 1.5, 1.6]}, "seebeck_mass_in_electron_masses": {"300 K": [3.9, 3.9, 3.8, 3.0], "600 K": [3.5, 3.5, 3.5, 3.4], "900 K": [3.9, 3.9, 3.9, 4.0]}, "highest_power_factor_over_relaxation_time_1e10_W_per_m_K2_s": {"300 K": 24, "600 K": 55, "900 K": 89}, "doping_at_that_power_factor_per_cm3": {"300 K": 4e+20, "600 K": 1e+21, "900 K": 1e+21}, "seebeck_coefficient_at_that_power_factor_microvolt_per_K": {"300 K": 161, "600 K": 163, "900 K": 228}, "gap_of_these_bands_eV": 3.39}, "ground_state": {"method": "r²SCAN", "program": "dft", "energy_above_hull_meV_per_atom": 0, "magnetic_order": "none"}, "notes_on_the_results": {"notes": ["The bands are r²SCAN's, corrected by a fit to HSE06's own levels at 60 k-points. Near the edges the fit misses a point that is left out of it by about 3 meV, on average.", "The bands have a gap of 3.39 eV, against a gap of 2.55 eV in r²SCAN with spin–orbit coupling.", "Within 0.3 eV of their top, the valence bands have maxima at a point near k = (0.46, 0.46, 0) (4 valleys). Here k is in the reciprocal axes of the conventional cell. Valleys with a barrier of under 15 meV between them count as one.", "The values without an axis are for grains of all orientations side by side. It can conduct under 5% as well along c as it does at best, so the coefficient there is of little use.", "The highest power factor is sought among the dopings of 10¹⁷ to 10²¹ per cm³ that give the coefficient the carriers' own sign, and leave the Fermi level within 0.5 eV of the gap. At 600 and 900 K it is still rising at one of those limits."]}, "run_times": {"this_property": ["r²SCAN+SOC single point with band energies, 3 runs (8 atoms, 128 k-points): from 7 s (bands at 50 k-points) to 56 s (bands at 175 k-points) on 16 vCPUs (Intel Xeon), summing to 73 s.", "r²SCAN+SOC single point with band energies, 4 runs (8 atoms, 128 k-points): from 8 s (bands at 14 k-points) to 18 s (bands at 12 k-points) on 4 vCPUs (Intel Xeon), summing to 52 s.", "Gaussian-process model of a hybrid's correction to the bands, 3 runs: 3 s each on 4 vCPUs (Intel Xeon), summing to 9 s.", "HSE06+SOC single point with band energies, 2 runs (8 atoms, 75 k-points, light settings): 64 s (bands at 28 k-points) and 99 s (bands at 20 k-points) on 16 vCPUs (Intel Xeon).", "BoltzTraP2, band interpolation and Boltzmann transport (8 atoms, 7 bands, 315 irreducible k-points): 24 s on 4 vCPUs (Intel Xeon).", "BoltzTraP2, band interpolation and search for valleys (8 atoms, 7 bands, 315 irreducible k-points): 23 s on 4 vCPUs (Intel Xeon).", "Together these used 70 vCPU-minutes."]}}